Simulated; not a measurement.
{"formula": "WO2Cl2", "space_group": "Pmc2_1", "property": "point defect", "of": {"defect": "W vacancy"}, "method": {"name": "r²SCAN+rVV10 supercell at one k-point, searched from several starting structures in PBEsol, corrected for its size, and set against HSE06's band edges", "program": "VASP 6.6.1, with our DFT code for the band edges and the permittivity, and pydefect 0.10.1 for the correction"}, "notes": ["Charges from +4 to −6 were calculated, in a supercell of 50 atoms whose images lie 10.9 Å apart. There, at one mean-value k-point, away from Γ, VASP relaxed 78 defect structures with PBEsol, and then, with r²SCAN+rVV10, the best at each charge that the defect held. A relaxation stops, often at its first step in the second functional, once it is predicted to gain under 4 meV more in the first or 8 meV in the second, and that gain is counted. One that runs out of steps may have up to 50 meV left. The size correction (after Kumagai and Oba) uses a static permittivity of 3.9 to 8.9 by axis.", "Only the nearest neighbours are listed, so longer bonds may be left out.", "The remaining notes are on the crystal's structure and ground state.", "The gap in r²SCAN+rVV10 is typically 20 to 30% too narrow, by our tests."], "caution": "Some of these results are doubtful; see the notes after them.", "structure": {"cell": {"a": 7.978, "b": 3.865, "c": 7.623}, "sites": [["W", "2a", 0, 0.0554, 0], ["O", "2a", 0, 0.0071, 0.2308], ["O", "2a", 0, 0.4925, 0.483], ["Cl", "4c", 0.2838, 0.0165, 0.4664]], "relaxed_in": "r²SCAN+rVV10", "starting_structure": "a calculated one from the Materials Project"}, "values": {"stable_charges": null, "transition_levels": null, "formation_energy_with_fermi_level_at_valence_band_top_eV": null, "formation_energy_with_fermi_level_in_mid_gap_eV": null}, "ground_state": {"method": "r²SCAN+rVV10", "program": "our DFT code", "energy_above_hull_meV_per_atom": 17, "magnetic_order": "none"}, "notes_on_the_results": {"notes": ["The band edges are HSE06's, by our DFT code, 3.2 eV apart. Aligned by the mean electrostatic potential, HSE06's valence-band top lies 0.54 eV below r²SCAN+rVV10's, and its conduction-band bottom 0.24 eV above r²SCAN+rVV10's, whose gap is 2.41 eV with the supercell's settings. These values leave out spin–orbit coupling, which narrows the ground state's gap by 0.07 eV. Unless it is said below, a deep level stays put while those edges move, so its depth changes by that edge's shift.", "The defect's levels aren't settled, since at a charge of −5 a run didn't finish or didn't settle, and at a charge of +4 and +2 the whole cell rearranged. Started from the same rearrangement, the perfect supercell gains nothing that matters in PBEsol, so the rearrangement is the defect's own, and reaches too far for this cell.", "The study goes on without counting those runs of the defect, so none of the numbers below is settled. That leaves no calculated state at a charge of −5, though one there may be stable. It may lie far lower, so any formation energy below may be far too high, and any charge beyond those that were calculated is a guess. As the Fermi level rises through the gap, the defect's charge goes from +4 to +3, then +1, then −1, then −2. (+4/+3) lies 0.24 eV above the valence-band top and 2.95 eV below the conduction-band bottom. (+3/+1) lies 0.24 eV above the valence-band top and 2.95 eV below the conduction-band bottom. It takes more than one electron at once (negative U), and there the charge +2 lies 0.43 eV higher. (+1/−1) lies 1.61 eV above the valence-band top and 1.59 eV below the conduction-band bottom. It takes more than one electron at once, but there the charge 0 lies 0.02 eV higher, so near that a negative U isn't shown. (−1/−2) lies 2.12 eV above the valence-band top and 1.08 eV below the conduction-band bottom.", "At a charge of −2, one Cl atom nearby moves 1.6 Å, and then has 1 O at 1.63 Å, while one other Cl atom moves 1.3 Å, and 4 atoms have between them formed 2 Cl–O bonds of 1.62 Å. At a charge of −1, with one unpaired electron and 93% of the atoms' spin on two O and two Cl, one Cl atom nearby moves 1.9 Å, and then has 1 O at 1.61 Å, while one other Cl atom moves 1.4 Å, and 4 atoms have between them formed 2 Cl–O bonds of 1.61 Å. At a charge of +1, with one unpaired electron and 92% of the atoms' spin on one Cl and two O, one Cl atom nearby moves 2.7 Å, into the empty site, and then has 2 O at 1.49 Å, while one other Cl atom moves 2.1 Å away from the site, and 5 atoms have between them formed 2 Cl–O bonds of 1.49 Å and 1 Cl–Cl bond of 1.98 Å. At a charge of +3, with one unpaired electron and 86% of the atoms' spin on two O, one O atom nearby moves 3.3 Å, into the empty site, and then has 2 O at 1.33 to 1.41 Å, and 7 atoms have between them formed 2 O–O bonds of 1.33 to 1.41 Å, 1 Cl–O bond of 1.61 Å and 1 Cl–Cl bond of 1.98 Å. At a charge of +4, one O atom nearby moves 3.1 Å, into the empty site, and then has 2 O at 1.36 to 1.43 Å, and 7 atoms have between them formed 2 O–O bonds of 1.36 to 1.43 Å, 2 Cl–O bonds of 1.55 to 1.91 Å and 1 Cl–Cl bond of 1.98 Å.", "Formation energy, not settled: 9.28 eV with the Fermi level in mid-gap (6.95 eV at the valence-band top and 6.62 eV at the conduction-band bottom), with a chemical potential, counted from the element at 0 K, of −1.72 eV for W, in equilibrium with solid WOCl₄ from the Materials Project and solid W₁₇O₄₇ from the Materials Project. By these energies the crystal can't form from Cl₂ and O₂ at 1000 K and 1 bar (−1.20 eV for Cl and −1.10 eV for O), so the growth that needs the least of those gases is taken, whether or not it is the best.", "At a charge of 0 the defect can capture an electron from the conduction-band bottom, which frees 1.61 eV. Its luminescence isn't settled, since with the atoms held the charge of −1 didn't stay on the defect, so these numbers are only for information. The atoms then rearrange, by 24.0 amu^½ Å in mass-weighted distance, and give 1.76 eV to phonons, which is more than that, so it gives off no light. Of that relaxation, 0.09 eV is the correction for the cell's size, mostly for the ions' polarisation beyond it. The motion and its forces are only those within the cell. An atom moves by 1.5 Å or more, so that distance is too long if a like site lies nearer. By the forces that set off that motion, the phonons' mean energy is 18 meV, and so the Huang–Rhys factor is 96. The two states' parabolas cross 0.00 eV up, which is the classical barrier to capture without light. Any error in HSE06's gap passes into these energies. This capture is at the level (0/−1), 1.58 eV above the valence-band top and 1.61 eV below the conduction-band bottom. That isn't among the levels above, since the state at a charge of 0 misses being stable by 0.02 eV where it comes nearest. In that state, one Cl atom nearby moves 2.8 Å, into the empty site, and then has 2 O at 1.59 Å, while one other Cl atom moves 2.0 Å away from the site, and 5 atoms have between them formed 2 Cl–O bonds of 1.59 Å and 1 Cl–Cl bond of 1.99 Å.", "At a charge of +4, +3, +2, +1, 0, −2 and −4 at least one starting structure didn't settle, or rearranged the whole cell, and is left out. At a charge of −4 or above, the vacancy's holes can bond the anions around it in many ways. So further starting structures brought those anions together, or moved one towards the empty site. The most promising new structures, if any, were also relaxed in r²SCAN+rVV10, and count where it finds them clearly lower. A still lower one isn't ruled out. That near the valence-band top, and at so high a charge, (+4/+3) and (+3/+1) may not lie in the gap at all, given the error of the correction for the cell's size.", "These further numbers aren't settled. States at a charge of +4 and +2 aren't counted, since the whole cell rearranged. If they are counted, then by r²SCAN+rVV10's own states, at +4, +3, +2, +1, 0, −1, −2, −3, −4 and −6, (+2/+1) lies 0.93 eV above the valence-band top, and the uncounted state at a charge of +4 misses being stable by 0.11 eV.", "The remaining notes are on the crystal's structure and ground state.", "The crystal lies 17 meV per atom above another structure of this formula, one from our own calculations in space group Cc."], "on_the_method": {"known_error": "This sort of defect wasn't checked systematically, but donors' levels deeper than 0.1 eV were 0.4 eV from measured ones on average, and anion vacancies' 0.6 eV; formation energies were 0.5 eV off for Schottky and Frenkel pairs, nearly all in halides, and a like calculation of neutral oxygen vacancies was 0.8 eV off."}}, "run_times": {"this_property": ["Our DFT code, r²SCAN single point, 2 runs (10 atoms): 11 s (40 k-points) and 18 s (160 k-points) on 4 vCPUs (AMD EPYC).", "Our DFT code, r²SCAN single point with band energies, 2 runs (10 atoms, 40 k-points): 12 s (bands at 20 k-points) and 24 s (bands at 69 k-points) on 4 vCPUs (AMD EPYC).", "Our DFT code, HSE06 single point with band energies (10 atoms, 54 k-points, bands at 4 k-points): 63 s on 16 vCPUs (AMD EPYC).", "Our DFT code, r²SCAN single point with band energies (10 atoms, 108 k-points, bands at 4 k-points): 10 s on 4 vCPUs (AMD EPYC).", "Our DFT code, r²SCAN DFPT Γ-point phonons, permittivity and Born charges with their ground state (10 atoms, 72 k-points, further k-points of its own for the field's response): 33 s on 16 vCPUs (AMD EPYC).", "pydefect, finite-size charge corrections, 83 runs: 2 to 3 s each on 4 vCPUs (AMD EPYC), summing to 3.0 min.", "Its runs, timed or not, include those on the perfect crystal, and any on an element, but not those behind its hull of competing phases."]}}